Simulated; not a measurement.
{"formula": "C10H12ClN3O", "space_group": "P-1", "property": "point defect", "of": {"defect": "H vacancy", "site": ["H", "2i", 0.142, 0.0824, 0.5465]}, "method": {"name": "r²SCAN+rVV10 supercell at one k-point, searched from several starting structures in PBEsol, corrected for its size, and set against HSE06's band edges", "program": "VASP 6.6.1, with our DFT code for the band edges and the permittivity, and pydefect 0.10.1 for the correction"}, "notes": ["Only the nearest neighbours are listed, so longer bonds may be left out.", "The remaining notes are on the crystal's structure and ground state.", "In a crystal of molecules, the gap in r²SCAN+rVV10 was typically 35 to 45% narrower than by G₀W₀ in our tests."], "caution": "Some of these results are doubtful; see the notes after them.", "values": {"stable_charges": null, "transition_levels": null, "formation_energy_with_fermi_level_at_valence_band_top_eV": null, "formation_energy_with_fermi_level_in_mid_gap_eV": null}, "structure": {"cell": {"a": 6.986, "b": 7.813, "c": 10.041, "alpha": 89.04, "beta": 71.56, "gamma": 73.22}, "sites": [["C", "2i", 0.0184, 0.0013, 0.2525], ["C", "2i", 0.0269, 0.1222, 0.6511], ["C", "2i", 0.0701, 0.7996, 0.7373], ["C", "2i", 0.0778, 0.6968, 0.3066], ["C", "2i", 0.166, 0.9434, 0.1181], ["C", "2i", 0.177, 0.1028, 0.0435], ["C", "2i", 0.2218, 0.6395, 0.1713], ["C", "2i", 0.2684, 0.7626, 0.0745], ["C", "2i", 0.3142, 0.2548, 0.8385], ["C", "2i", 0.4701, 0.3579, 0.614], ["H", "2i", 0.0115, 0.3721, 0.0931], ["H", "2i", 0.0355, 0.7339, 0.6559], ["H", "2i", 0.0471, 0.5966, 0.38], ["H", "2i", 0.142, 0.0824, 0.5465], ["H", "2i", 0.241, 0.7566, 0.7194], ["H", "2i", 0.297, 0.4972, 0.1435], ["H", "2i", 0.3321, 0.4115, 0.5798], ["H", "2i", 0.3787, 0.7193, 0.9687], ["H", "2i", 0.398, 0.9782, 0.8567], ["H", "2i", 0.3943, 0.6985, 0.4792], ["H", "2i", 0.4972, 0.4655, 0.6665], ["H", "2i", 0.4846, 0.9153, 0.3303], ["O", "2i", 0.2131, 0.4064, 0.8952], ["N", "2i", 0.0423, 0.2454, 0.1248], ["N", "2i", 0.3039, 0.1007, 0.912], ["N", "2i", 0.4439, 0.2165, 0.706], ["Cl", "2i", 0.3932, 0.2123, 0.308]], "relaxed_in": "r²SCAN+rVV10", "starting_structure": "a measured one from the Crystallography Open Database"}, "ground_state": {"method": "r²SCAN+rVV10", "program": "our DFT code", "energy_above_hull_meV_per_atom": 151, "magnetic_order": "none"}, "notes_on_the_results": {"notes": ["Charges from +3 to −1 were calculated, in a supercell of 108 atoms whose images lie 8.9 Å apart. There, at one mean-value k-point, away from Γ, VASP relaxed twelve defect structures with PBEsol, and then, with r²SCAN+rVV10, the best at each charge that the defect held. A relaxation stops, often at its first step in the second functional, once it is predicted to gain under 4 meV more in the first or 8 meV in the second, and that gain is counted. One that runs out of steps may have up to 50 meV left. The size correction (after Kumagai and Oba) uses a static permittivity of 3.1 to 4.7 by axis. Of three sites it is on the one that is lowest at a charge of +1, by 0.17 and 0.20 eV in PBEsol. Its other charges were started only there, and on another site its levels may differ. Of the twelve sites that H has, only three were calculated.", "The band edges are HSE06's, by our DFT code, 4.1 eV apart. Aligned by the mean electrostatic potential, HSE06's valence-band top lies 0.53 eV below r²SCAN+rVV10's, and its conduction-band bottom 0.35 eV above r²SCAN+rVV10's, whose gap is 3.25 eV with the supercell's settings. Unless it is said below, a deep level stays put while those edges move, so its depth changes by that edge's shift.", "The defect's levels aren't settled, since at a charge of +3 the whole cell rearranged.", "The study goes on without counting those runs of the defect, so none of the numbers below is settled. That leaves no calculated state at a charge of +3, though one there may be stable. It may lie far lower, so any formation energy below may be far too high, and any charge beyond those that were calculated is a guess. As the Fermi level rises through the gap, the defect's charge goes from +1 to 0, then −1. (+1/0) lies 2.88 eV above the valence-band top and 1.25 eV below the conduction-band bottom. (0/−1) lies 3.68 eV above the valence-band top and 0.45 eV below the conduction-band bottom.", "At a charge of +1, one Cl atom nearby moves 2.3 Å, into the empty site, and then has 1 C at 1.73 Å. At a charge of 0, with one unpaired electron and 70% of the atoms' spin on one C, its nearest C (at first 1.09 Å away) moves by under 0.05 Å on average. At a charge of −1, its nearest C (at first 1.09 Å away) moves about 0.15 Å inwards.", "Formation energy, not settled: 1.53 eV with the Fermi level in mid-gap (−0.54 eV at the valence-band top and 1.89 eV at the conduction-band bottom), with a chemical potential, counted from the element at 0 K, of −0.32 eV for H, in equilibrium with elemental C, solid NH₃ from the Materials Project and solid CH₄ from the Materials Project. By these energies the crystal can't form from Cl₂, H₂, N₂ and O₂ at 1000 K and 1 bar (−1.20 eV for Cl, −0.71 eV for H, −1.03 eV for N and −1.10 eV for O), so, of the growths that its competing phases allow, the one that needs the least of those gases is taken, whether or not it is the best. Where the energy is below zero, the defect would form until it had moved the Fermi level. These energies put the crystal 151 meV per atom above its competing phases of other formulas, so it is taken as level with them, which narrows the chemical potentials' range or fixes them.", "At a charge of 0 the defect can capture a hole from the valence-band top, which frees 2.88 eV. Its luminescence isn't settled, since its levels aren't, so these numbers are only for information. The atoms then rearrange, by 14.2 amu^½ Å in mass-weighted distance, and give 3.37 eV to phonons, which is more than that, so it gives off no light. Of that relaxation, 0.13 eV is the correction for the cell's size, mostly for the ions' polarisation beyond it. The motion and its forces are only those within the cell. An atom moves by 1.5 Å or more, so that distance is too long if a like site lies nearer. By the forces that set off that motion, the phonons' mean energy is 32 meV, and so the Huang–Rhys factor is 104. The two states' parabolas cross 0.02 eV up, which is the classical barrier to capture without light. Any error in HSE06's gap passes into these energies.", "At a charge of +3 at least one starting structure didn't settle, or rearranged the whole cell, and is left out.", "These further numbers aren't settled. A state at a charge of +3 isn't counted, since the whole cell rearranged. If it is counted, then by r²SCAN+rVV10's own states, at +3, +1, 0 and −1, the uncounted state at a charge of +3 misses being stable by 0.52 eV."], "on_the_method": {"known_error": "This sort of defect wasn't checked systematically, but donors' levels deeper than 0.1 eV were 0.4 eV from measured ones on average, and anion vacancies' 0.6 eV; formation energies were 0.5 eV off for Schottky and Frenkel pairs, nearly all in halides, and a like calculation of neutral oxygen vacancies was 0.8 eV off."}}, "run_times": {"this_property": ["Our DFT code, r²SCAN single point, 2 runs (54 atoms): 6 s (18 k-points) and 17 s (90 k-points) on 16 vCPUs.", "Our DFT code, r²SCAN single point with band energies, 3 runs (54 atoms): from 11 s (18 k-points, bands at 51 k-points) to 21 s (60 k-points, bands at 4 k-points) on 16 vCPUs, summing to 53 s.", "Our DFT code, HSE06 single point with band energies (54 atoms, 12 k-points, bands at 3 k-points): 3.6 min on 16 vCPUs (Intel Xeon).", "Our DFT code, r²SCAN DFPT Γ-point phonons, permittivity and Born charges with their ground state (54 atoms, 18 k-points, further k-points of its own for the field's response): 77 s on 16 vCPUs (AMD EPYC).", "pydefect, finite-size charge corrections, 15 runs: 2 to 3 s each on 4 vCPUs (AMD EPYC), summing to 35 s.", "Its runs, timed or not, include those on the perfect crystal, and any on an element, but not those behind its hull of competing phases."]}}